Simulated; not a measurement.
{"material": "NiSi on CdSe(10-10)", "family": "semiconductors under one contact", "design": {"semiconductor": "CdSe", "face": "(10-10)", "contact": "NiSi"}, "name": "NiSi on CdSe(10-10)", "semiconductor": "CdSe", "semiconductor_face": "(10-10)", "contact": "NiSi", "contact_structure": "MnP type", "contact_space_group": "Pnma", "spin": "none, so any magnetic order is left out", "terminating_element": null, "segregated_element": null, "method": "Periodic cells of alternating semiconductor and contact, each with two interfaces and its own orientation of the contact, which takes the strain. The learned potential PET-MAD chose each cell's endings and arrangement. Our DFT code then relaxed all but the semiconductor's middle in r²SCAN (PAW, 480 eV). A barrier joins r²SCAN's Fermi level to the bulk's HSE06 band edges through the electrostatic potential in that middle, with spin–orbit coupling in the valence edge. It and the interface energy are means of the cell's two interfaces. The interface energy is against the bulk semiconductor and the strained contact, whose strain energy is the learned potential's, at the chemical potentials given, which are in the middle of any range that is left free, and against the pure element for any added atoms. That with no reservoir has each cell at the potentials that favour it least, of those that the two crystals allow. A relaxation has settled once its forces are under 0.12 eV/Å and the next step promises under 0.03 eV, or once they are under 0.35 eV/Å and two steps have gained under 0.03 eV.", "check_against_measurements": {"summary": "The calculated electron barriers were compared with 84 published values, for cleanly laid metals and a few silicides on 16 semiconductors, and their difference between two semiconductors under one contact was 0.42 eV off (root mean square), or 0.38 eV without two partly finished cases. Diamond, SiC, GaN and ZnO were then set aside, as their barriers had been 0.6 to 1.2 eV off in separate checks of changing the contact, and on the other eleven it was 0.30 eV off, against 0.58 eV for predicting none, with barriers that were 0.16 eV too low on average, and nearly 0.4 eV on ZnS, ZnTe and CdTe. The difference between two contacts on one III–V crystal was worse than predicting none, and so was that between two nitrides or other such compounds on Si or Ge. On Ge, counting a later comparison, six of the seven contacts that were calculated under 0.35 eV measure 0.49 to 0.60. The ordered alloys, InAs, GaSb, AlSb, AlP, BP, BAs, BeTe, CdSe, the polar faces of CdS, compound contacts on any of these but Si and Ge, hole barriers, interface energies and the effect of changing the face are unchecked.", "properties": {"electron barrier": {"bar": "missed, with an error in a change of 0.42 eV, against a bar of 0.40 and 1.50 for predicting no change, once two partly finished cases are counted", "least_change_taken_as_resolved": "0.45 eV"}}, "failed": {"a barrier's change between two contacts on one III–V crystal": "an error in a change of 0.22 eV, against a bar of 0.40 and 0.17 for predicting no change", "a barrier's change between two nitrides or other such compounds on Si or Ge": "an error in a change of 0.36 eV, against a bar of 0.40 and 0.26 for predicting no change"}}, "notes": ["with one cell, the barrier is that of the arrangement found, and another search could give a different one", "every interface is clean and at 0 K; the search lets the outer 3 to 4 Å of each crystal mix, which for a reactive metal can take up most or all of the contact, as that may be only 11 Å thick", "the search is short and can miss the lowest arrangement, and the barriers have no image lowering or band bending", "the k-mesh is shifted to leave out the zone's centre, so states at a band's very edge aren't sampled; a negative barrier means that the Fermi level lies in the band, and its size is rough", "VASP supplied the band edges' small steps from the k-mesh to the true extrema, and the spin–orbit shift"], "caution": "Some of these results are doubtful; see the notes after them.", "electron_barrier_eV": 0.12, "hole_barrier_eV": 1.3, "hse06_band_gap_eV": 1.41, "interface_energy_J_per_m2": 1.51, "interface_energy_with_no_reservoir_J_per_m2": 1.64, "values_are": "means over the cells", "cells_without_a_result": 0, "barrier_standard_error_eV": 0.14, "barrier_standard_error_is": "from the 0.14 eV by which such a contact's cells usually scatter", "chemical_potentials_against_the_elements_eV": {"Cd": -0.76, "Se": -0.76, "Ni": -0.48, "Si": -0.48}, "cells": [{"contact_face": "(101)", "contact_strains_percent": [-2.6, -6.2], "area_angstrom2": 92.4, "formula": "Cd42Ni56Se42Si53", "electron_barrier_eV": 0.12, "hole_barrier_eV": 1.3, "interface_energy_J_per_m2": 1.51, "k_mesh": [4, 2, 1], "largest_force_eV_per_angstrom": 0.118, "relaxation_settled": true, "thickest_mixed_layer_angstrom": 0.0, "contact_atoms": 109, "contact_atoms_over_3.6_angstrom_from_the_semiconductors": 81, "structure_from_the_learned_potential": {"lattice_angstrom": [[0.0, 7.089, 0.0], [-13.038, 0.0, 0.0], [2.433, -0.046, 40.322]], "species": ["Si", "Si", "Si", "Si", "Si", "Si", "Ni", "Ni", "Ni", "Ni", "Ni", "Ni", "Ni", "Ni", "Si", "Ni", "Ni", "Ni", "Si", "Ni", "Si", "Ni", "Si", "Ni", "Ni", "Si", "Si", "Si", "Ni", "Cd", "Cd", "Se", "Se", "Cd", "Se", "Se", "Cd", "Se", "Cd", "Cd", "Se", "Cd", "Se", "Se", "Se", "Cd", "Cd", "Cd", "Se", "Cd", "Se", "Cd", "Se", "Cd", "Se", "Cd", "Se", "Cd", "Se", "Cd", "Se", "Cd", "Se", "Cd", "Se", "Cd", "Se", "Cd", "Se", "Cd", "Se", "Cd", "Se", "Cd", "Se", "Cd", "Se", "Cd", "Se", "Cd", "Se", "Cd", "Se", "Cd", "Se", "Cd", "Se", "Cd", "Se", "Cd", "Se", "Cd", "Se", "Cd", "Se", "Cd", "Cd", "Se", "Cd", "Se", "Se", "Cd", "Se", "Cd", "Se", "Se", "Cd", "Se", "Cd", "Se", "Cd", "Cd", "Se", "Si", "Ni", "Ni", "Ni", "Ni", "Si", "Ni", "Si", "Si", "Ni", "Ni", "Si", "Ni", "Si", "Si", "Si", "Si", "Si", "Si", "Si", "Si", "Si", "Si", "Ni", "Si", "Ni", "Ni", "Ni", "Ni", "Ni", "Ni", "Ni", "Ni", "Ni", "Ni", "Ni", "Ni", "Ni", "Ni", "Ni", "Si", "Si", "Si", "Si", "Si", "Si", "Si", "Si", "Si", "Si", "Si", "Si", "Si", "Si", "Si", "Si", "Ni", "Ni", "Ni", "Ni", "Ni", "Ni", "Ni", "Ni", "Ni", "Ni", "Ni", "Ni", "Ni", "Ni", "Ni", "Ni", "Si", "Si", "Si", "Si", "Si", "Si", "Si", "Si"], "cartesian_positions_angstrom": [[-0.178, 1.53, -16.748], [-9.879, 1.462, -16.708], [-3.588, 1.454, -16.855], [-6.754, 1.71, -16.689], [-3.556, 5.8, -16.248], [-9.927, 5.856, -15.922], [-8.019, 0.004, -15.952], [-1.872, 0.154, -16.065], [-5.37, 0.025, -16.084], [-11.597, 0.2, -15.752], [-0.19, 3.659, -15.911], [-3.608, 3.555, -15.926], [-9.89, 3.607, -15.741], [-6.73, 3.882, -15.739], [-13.054, 5.906, -14.754], [-2.033, 5.011, -14.732], [-9.61, 1.319, -14.512], [-3.766, 1.36, -14.581], [-11.519, 2.491, -14.47], [-0.338, 1.221, -14.427], [-6.59, 6.244, -14.41], [-6.668, 1.54, -14.394], [-1.987, 2.763, -14.408], [-8.574, 5.323, -14.218], [-4.545, 5.407, -14.242], [-8.31, 3.072, -14.069], [-5.074, 3.141, -14.114], [-2.177, -0.039, -13.789], [-0.101, 3.817, -13.578], [-8.502, 0.37, -12.364], [-4.506, 0.428, -12.244], [-8.697, 4.378, -12.009], [-4.511, 4.362, -12.043], [-13.08, 0.36, -11.923], [-12.996, 4.701, -11.472], [-10.727, 0.82, -10.787], [-2.197, 3.53, -10.716], [-6.538, 0.847, -10.635], [-10.869, 3.431, -10.626], [-6.587, 3.504, -10.596], [-2.327, 0.912, -10.567], [-10.857, -0.013, -8.238], [-6.526, 4.408, -8.143], [-2.21, 4.431, -8.177], [-10.832, 4.406, -8.149], [-6.526, 7.069, -8.097], [-2.172, 7.092, -8.084], [-8.696, 3.518, -6.869], [-8.716, 0.862, -6.91], [-4.332, 3.544, -6.882], [-4.364, 0.886, -6.88], [-13.054, 3.562, -6.916], [-13.003, 0.884, -6.92], [-4.346, 7.088, -4.391], [-4.346, 4.424, -4.391], [-13.038, 7.088, -4.391], [-13.038, 4.424, -4.391], [-8.692, 7.088, -4.391], [-8.692, 4.424, -4.391], [-6.519, 3.544, -3.136], [-6.519, 0.879, -3.136], [-2.173, 3.544, -3.136], [-2.173, 0.879, -3.136], [-10.865, 3.544, -3.136], [-10.865, 0.879, -3.136], [-2.173, 7.088, -0.627], [-2.173, 4.424, -0.627], [-10.865, 7.088, -0.627], [-10.865, 4.424, -0.627], [-6.519, 7.088, -0.627], [-6.519, 4.424, -0.627], [-4.346, 3.544, 0.627], [-4.346, 0.879, 0.627], [-13.038, 3.544, 0.627], [-13.038, 0.879, 0.627], [-8.692, 3.544, 0.627], [-8.692, 0.879, 0.627], [-13.038, 7.088, 3.136], [-13.038, 4.424, 3.136], [-8.692, 7.088, 3.136], [-8.692, 4.424, 3.136], [-4.346, 7.088, 3.136], [-4.346, 4.424, 3.136], [-2.173, 3.544, 4.391], [-2.173, 0.879, 4.391], [-10.865, 3.544, 4.391], [-10.865, 0.879, 4.391], [-6.519, 3.544, 4.391], [-6.519, 0.879, 4.391], [-10.758, 7.107, 6.893], [-10.859, 4.439, 6.879], [-6.596, 7.111, 6.914], [-6.539, 4.435, 6.898], [-2.148, 7.063, 6.88], [-2.195, 4.405, 6.904], [-13.03, 3.528, 8.079], [-8.706, 3.518, 8.111], [-4.352, 0.868, 8.076], [-4.378, 3.53, 8.146], [-12.977, 0.867, 8.094], [-8.699, 0.868, 8.354], [-4.451, 6.979, 10.52], [-8.825, 4.49, 10.594], [-12.807, 6.977, 10.526], [-0.049, 4.369, 10.6], [-4.397, 4.352, 10.68], [-8.727, 7.109, 10.981], [-2.11, 0.799, 11.52], [-2.188, 3.601, 12.0], [-6.417, 0.987, 11.905], [-10.934, 3.71, 12.004], [-6.683, 3.686, 11.929], [-11.031, 1.003, 12.28], [-1.84, 6.979, 13.68], [-1.96, 2.209, 14.357], [-5.718, 0.618, 14.135], [-12.69, 0.864, 14.275], [-9.396, 0.738, 14.122], [-5.802, 5.492, 14.151], [-1.645, 4.719, 14.396], [-12.662, 5.738, 14.494], [-9.254, 5.599, 14.376], [-7.488, 4.187, 14.369], [-11.028, 4.232, 14.52], [-3.682, 3.72, 14.6], [-3.749, 6.075, 14.665], [0.069, 3.167, 14.82], [-5.826, 2.757, 14.848], [-9.261, 2.882, 14.966], [-3.828, 1.165, 15.392], [-7.548, 0.956, 15.481], [-10.921, 1.084, 15.748], [-1.105, 1.044, 16.025], [-7.498, 5.32, 16.3], [-10.832, 5.262, 16.476], [-1.126, 5.313, 16.559], [-5.751, 6.743, 16.487], [-4.24, 5.123, 16.658], [-9.218, 6.754, 16.579], [-12.456, 6.766, 16.742], [-7.488, 3.051, 16.566], [-2.762, 6.787, 16.893], [-4.367, 2.954, 16.786], [-10.836, 3.084, 16.768], [-1.061, 3.127, 16.895], [-6.075, 4.639, 18.018], [-9.063, 4.641, 18.007], [-12.42, 4.64, 18.121], [-2.665, 4.592, 18.201], [-7.518, 0.956, 17.835], [-10.79, 0.976, 18.111], [-1.031, 0.947, 18.277], [-4.382, 0.966, 18.218], [-6.0, 2.468, 18.33], [-9.124, 2.456, 18.23], [-12.435, 2.459, 18.381], [-2.711, 2.407, 18.392], [-6.053, 6.696, 18.947], [-9.086, 6.73, 18.933], [-12.373, 6.683, 19.09], [-2.721, 6.674, 19.141], [-7.592, 4.846, 19.727], [-10.694, 4.758, 19.648], [-0.998, 4.783, 19.717], [-4.432, 4.757, 19.628], [-7.571, 1.753, 20.167], [-10.745, 1.913, 20.321], [-1.038, 1.938, 20.412], [-4.385, 1.948, 20.318], [-6.097, 3.36, 20.536], [-9.056, 3.335, 20.529], [-12.391, 3.395, 20.555], [-2.704, 3.409, 20.517], [-7.602, 6.792, 20.775], [-10.671, 6.832, 20.632], [-1.021, 6.849, 20.659], [-4.442, 6.842, 20.59], [-5.923, 1.282, 21.979], [-9.124, 1.267, 22.0], [-12.404, 1.261, 21.955], [-2.795, 1.274, 21.919], [-7.622, 4.734, 22.105], [-10.684, 4.653, 21.937], [-1.032, 4.698, 21.985], [-4.401, 4.676, 21.862], [-5.93, 6.178, 22.334], [-9.257, 6.215, 22.549], [-12.326, 6.132, 22.231], [-2.773, 6.147, 22.143], [-5.938, 3.398, 22.894], [-9.121, 3.311, 22.961], [-12.42, 3.382, 22.883], [-2.777, 3.413, 22.816]]}, "structure_relaxed_in_r2scan": {"lattice_angstrom": [[0.0, 7.089, 0.0], [-13.038, 0.0, 0.0], [2.448, -0.018, 40.33]], "species": ["Si", "Si", "Si", "Si", "Si", "Si", "Ni", "Ni", "Ni", "Ni", "Ni", "Ni", "Ni", "Ni", "Si", "Ni", "Ni", "Ni", "Si", "Ni", "Si", "Ni", "Si", "Ni", "Ni", "Si", "Si", "Si", "Ni", "Cd", "Cd", "Se", "Se", "Cd", "Se", "Se", "Cd", "Se", "Cd", "Cd", "Se", "Cd", "Se", "Se", "Se", "Cd", "Cd", "Cd", "Se", "Cd", "Se", "Cd", "Se", "Cd", "Se", "Cd", "Se", "Cd", "Se", "Cd", "Se", "Cd", "Se", "Cd", "Se", "Cd", "Se", "Cd", "Se", "Cd", "Se", "Cd", "Se", "Cd", "Se", "Cd", "Se", "Cd", "Se", "Cd", "Se", "Cd", "Se", "Cd", "Se", "Cd", "Se", "Cd", "Se", "Cd", "Se", "Cd", "Se", "Cd", "Se", "Cd", "Cd", "Se", "Cd", "Se", "Se", "Cd", "Se", "Cd", "Se", "Se", "Cd", "Se", "Cd", "Se", "Cd", "Cd", "Se", "Si", "Ni", "Ni", "Ni", "Ni", "Si", "Ni", "Si", "Si", "Ni", "Ni", "Si", "Ni", "Si", "Si", "Si", "Si", "Si", "Si", "Si", "Si", "Si", "Si", "Ni", "Si", "Ni", "Ni", "Ni", "Ni", "Ni", "Ni", "Ni", "Ni", "Ni", "Ni", "Ni", "Ni", "Ni", "Ni", "Ni", "Si", "Si", "Si", "Si", "Si", "Si", "Si", "Si", "Si", "Si", "Si", "Si", "Si", "Si", "Si", "Si", "Ni", "Ni", "Ni", "Ni", "Ni", "Ni", "Ni", "Ni", "Ni", "Ni", "Ni", "Ni", "Ni", "Ni", "Ni", "Ni", "Si", "Si", "Si", "Si", "Si", "Si", "Si", "Si"], "cartesian_positions_angstrom": [[-0.198, 1.563, -16.74], [-9.864, 1.46, -16.738], [-3.6, 1.456, -16.824], [-6.775, 1.696, -16.7], [-3.569, 5.789, -16.233], [-9.964, 5.816, -15.939], [-8.047, -0.027, -15.985], [-1.859, 0.131, -16.08], [-5.375, 0.032, -16.07], [-11.583, 0.217, -15.816], [-0.234, 3.684, -15.902], [-3.61, 3.55, -15.918], [-9.832, 3.589, -15.776], [-6.793, 3.876, -15.738], [-13.032, 5.927, -14.766], [-2.041, 5.032, -14.735], [-9.649, 1.322, -14.532], [-3.746, 1.353, -14.56], [-11.521, 2.602, -14.511], [-0.293, 1.243, -14.45], [-6.6, 6.211, -14.423], [-6.71, 1.504, -14.411], [-1.978, 2.776, -14.359], [-8.582, 5.319, -14.229], [-4.583, 5.355, -14.243], [-8.328, 3.058, -14.056], [-5.103, 3.103, -14.135], [-2.109, -0.016, -13.789], [-0.085, 3.885, -13.581], [-8.478, 0.356, -12.391], [-4.44, 0.382, -12.225], [-8.709, 4.383, -12.018], [-4.51, 4.379, -12.038], [-13.061, 0.364, -11.951], [-12.985, 4.698, -11.445], [-10.71, 0.814, -10.786], [-2.189, 3.543, -10.698], [-6.52, 0.853, -10.637], [-10.873, 3.42, -10.616], [-6.587, 3.512, -10.612], [-2.294, 0.925, -10.525], [-10.848, -0.018, -8.248], [-6.527, 4.41, -8.142], [-2.211, 4.438, -8.148], [-10.821, 4.406, -8.132], [-6.522, 7.071, -8.12], [-2.161, 7.094, -8.066], [-8.687, 3.511, -6.871], [-8.707, 0.856, -6.907], [-4.341, 3.537, -6.887], [-4.367, 0.882, -6.871], [-13.05, 3.56, -6.926], [-12.984, 0.884, -6.909], [-4.346, 7.088, -4.391], [-4.346, 4.424, -4.391], [-13.038, 7.088, -4.391], [-13.038, 4.424, -4.391], [-8.692, 7.088, -4.391], [-8.692, 4.424, -4.391], [-6.519, 3.544, -3.136], [-6.519, 0.879, -3.136], [-2.173, 3.544, -3.136], [-2.173, 0.879, -3.136], [-10.865, 3.544, -3.136], [-10.865, 0.879, -3.136], [-2.173, 7.088, -0.627], [-2.173, 4.424, -0.627], [-10.865, 7.088, -0.627], [-10.865, 4.424, -0.627], [-6.519, 7.088, -0.627], [-6.519, 4.424, -0.627], [-4.346, 3.544, 0.627], [-4.346, 0.879, 0.627], [-13.038, 3.544, 0.627], [-13.038, 0.879, 0.627], [-8.692, 3.544, 0.627], [-8.692, 0.879, 0.627], [-13.038, 7.088, 3.136], [-13.038, 4.424, 3.136], [-8.692, 7.088, 3.136], [-8.692, 4.424, 3.136], [-4.346, 7.088, 3.136], [-4.346, 4.424, 3.136], [-2.173, 3.544, 4.391], [-2.173, 0.879, 4.391], [-10.865, 3.544, 4.391], [-10.865, 0.879, 4.391], [-6.519, 3.544, 4.391], [-6.519, 0.879, 4.391], [-10.765, 7.102, 6.898], [-10.86, 4.436, 6.866], [-6.6, 7.098, 6.916], [-6.54, 4.424, 6.897], [-2.145, 7.058, 6.891], [-2.2, 4.399, 6.899], [-13.031, 3.518, 8.072], [-8.713, 3.504, 8.108], [-4.358, 0.856, 8.064], [-4.38, 3.517, 8.163], [-12.975, 0.859, 8.104], [-8.701, 0.856, 8.341], [-4.479, 6.956, 10.519], [-8.83, 4.456, 10.578], [-12.807, 6.976, 10.561], [-0.037, 4.367, 10.57], [-4.385, 4.325, 10.686], [-8.746, 7.07, 10.97], [-2.139, 0.78, 11.506], [-2.148, 3.564, 12.016], [-6.457, 0.944, 11.906], [-10.945, 3.69, 12.013], [-6.675, 3.669, 11.941], [-11.011, 0.98, 12.319], [-1.876, 6.97, 13.668], [-1.98, 2.217, 14.359], [-5.749, 0.627, 14.152], [-12.722, 0.804, 14.276], [-9.397, 0.726, 14.204], [-5.855, 5.518, 14.161], [-1.648, 4.708, 14.377], [-12.651, 5.688, 14.449], [-9.24, 5.622, 14.41], [-7.53, 4.167, 14.372], [-10.98, 4.238, 14.501], [-3.722, 3.738, 14.612], [-3.769, 6.086, 14.685], [0.11, 3.124, 14.783], [-5.822, 2.76, 14.856], [-9.287, 2.836, 15.066], [-3.828, 1.171, 15.426], [-7.526, 0.961, 15.544], [-10.971, 1.077, 15.766], [-1.137, 1.053, 16.015], [-7.516, 5.292, 16.317], [-10.858, 5.277, 16.448], [-1.118, 5.246, 16.512], [-5.762, 6.697, 16.503], [-4.205, 5.111, 16.672], [-9.228, 6.757, 16.586], [-12.51, 6.742, 16.718], [-7.497, 3.045, 16.604], [-2.707, 6.749, 16.874], [-4.343, 2.952, 16.802], [-10.962, 3.089, 16.741], [-0.977, 3.095, 16.895], [-6.037, 4.603, 18.03], [-9.145, 4.629, 18.008], [-12.42, 4.653, 18.129], [-2.618, 4.582, 18.201], [-7.544, 0.935, 17.932], [-10.846, 0.978, 18.112], [-1.026, 0.948, 18.289], [-4.318, 0.968, 18.221], [-5.978, 2.428, 18.317], [-9.177, 2.452, 18.19], [-12.452, 2.475, 18.439], [-2.668, 2.418, 18.384], [-5.998, 6.673, 18.905], [-9.161, 6.715, 18.924], [-12.394, 6.682, 19.089], [-2.682, 6.66, 19.124], [-7.611, 4.848, 19.684], [-10.724, 4.784, 19.681], [-0.981, 4.792, 19.742], [-4.388, 4.781, 19.623], [-7.572, 1.836, 20.182], [-10.757, 1.914, 20.328], [-1.028, 1.954, 20.424], [-4.361, 1.967, 20.3], [-6.057, 3.409, 20.496], [-9.104, 3.361, 20.518], [-12.38, 3.4, 20.589], [-2.692, 3.429, 20.514], [-7.592, 6.842, 20.674], [-10.702, 6.855, 20.641], [-1.02, 6.862, 20.67], [-4.416, 6.866, 20.554], [-5.91, 1.313, 21.941], [-9.117, 1.312, 21.995], [-12.417, 1.274, 21.995], [-2.782, 1.318, 21.932], [-7.633, 4.758, 22.053], [-10.682, 4.69, 21.969], [-1.04, 4.727, 22.004], [-4.38, 4.751, 21.862], [-5.954, 6.216, 22.28], [-9.237, 6.25, 22.519], [-12.335, 6.145, 22.245], [-2.764, 6.203, 22.175], [-5.899, 3.429, 22.842], [-9.116, 3.348, 22.991], [-12.43, 3.4, 22.903], [-2.8, 3.448, 22.841]]}}], "notes_on_the_results": {"notes": ["at electron barriers under 0.16 eV the Fermi level is inside r²SCAN's own conduction band, whose electrons may hold the barrier up", "the search could add or remove atoms at the chemical potentials given, as if from a reservoir, and the interface energy includes what that gained; had the two crystals been their only source, with pure elements left over, the same cells would give 1.64 J/m², or less if those elements reacted in turn", "the calculated gap is 0.2 to 0.4 eV narrower than the measured one"]}, "run_times": ["structure search with the learned potential PET-MAD (193 atoms): 1,320 s on 16 vCPUs (AMD EPYC).", "r²SCAN relaxation in our DFT code (193 atoms): 540 s on 16 vCPUs (Intel Xeon).", "r²SCAN single point in our DFT code (193 atoms): 594 s on 60 vCPUs (Intel Xeon)."]}